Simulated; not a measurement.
{"formula": "Mg2Cu3Ge", "space_group": "R-3m", "property": "orbital make-up of the electronic states", "method": {"name": "r²SCAN, with Löwdin's projections of the states", "program": "our DFT code", "known_error": "In our tests on 61 crystals, our DFT code and VASP agreed within 0.05 eV on a centre and 1 point on a share nine times in ten, but another choice of orbitals often changes a share by 10 to 60% of itself, and typically moves a centre by 0.1 eV, or by 0.3 for an early metal's d and 0.7 for a metal's p."}, "notes": ["Our DFT code projects the states on free atoms' orbitals, made orthogonal by Löwdin's method, and our own script averages over energy, so counts and shares are approximate.", "A shell's centre is the mean energy of the middle 80% of its filled states, over all its element's atoms, and its marks are the means around their 10% and 90% points. Its count includes its share of the bonds, so a formally empty shell has one too.", "Energies are from the Fermi level, and states are counted down to −12 eV, or −17 for Ge 4s and Ge 4p. A shell may have gaps between its marks, so its centre is a mean and needn't be a level. Weight in a distant band can pull a mark far out, and the centre too.", "Densities of states are of both spins, and are converged to about 5%, except beside narrow peaks and in dips. Those at the Fermi level are averaged over about 0.1 eV, so beside a steep edge they take in its tail."], "caution": "Some of these results are doubtful; see the notes after them.", "values": {"filled_shells": {"Cu 3d": {"electrons_per_atom": 9.8, "centre_eV": -3.59, "lower_mark_eV": -4.7, "upper_mark_eV": -2.6}, "Ge 4s": {"electrons_per_atom": 1.6, "centre_eV": -9.51, "lower_mark_eV": -11.1, "upper_mark_eV": -3.0}, "Ge 4p": {"electrons_per_atom": 3.8, "centre_eV": -4.17, "lower_mark_eV": -6.9, "upper_mark_eV": -1.0}}, "states_at_the_fermi_level_per_eV_per_atom": 0.25, "mean_states_per_eV_per_atom_in_ranges_from_the_fermi_level": {"−1.5 to 0 eV": 0.31, "−0.3 to 0 eV": 0.27, "0 to 0.3 eV": 0.25, "0 to 1.5 eV": 0.25}, "shares_at_the_fermi_level_percent": {"Ge 4p": 22, "Cu 3d": 14, "Ge 4s": 5, "the rest": 59}, "states_at_the_fermi_level_per_eV_per_atom_of_its_element": {"Cu 3d": 0.069, "Ge 4s": 0.076, "Ge 4p": 0.32}}, "structure": {"cell": {"a": 5.013, "c": 12.019}, "sites": [["Mg", "6c", 0, 0, 0.376], ["Cu", "9d", 0.5, 0, 0.5], ["Ge", "3a", 0, 0, 0]], "relaxed_in": "r²SCAN", "starting_structure": "a calculated one from the Alexandria database"}, "ground_state": {"method": "r²SCAN", "program": "our DFT code", "energy_above_hull_meV_per_atom": 33, "magnetic_order": "none"}, "notes_on_the_results": {"notes": ["Within 1.5 eV of the Fermi level the density of states, per eV and atom and averaged over about 0.1 eV, is highest (0.47) at −0.95 eV. Within 1.5 eV of the Fermi level it is lowest (0.21) at −0.45 eV.", "The rest of the states lies in shells that aren't named, such as most elements' outer s, or in no orbital, as between the atoms. At the Fermi level it is so large that the named shells are a poor description. Most metals' empty p shells aren't projected on, so their neighbours' counts and shares take in part of that weight.", "The remaining notes are on the crystal's structure and ground state.", "The crystal lies 33 meV per atom above another structure of this formula, one from the Materials Project in space group P6_3/mmc."]}, "run_times": {"this_property": ["Our DFT code, r²SCAN single point with density of states (6 atoms, 9×9×9 k-mesh, 16×16×16 k-mesh for the density of states): 7 s on 16 vCPUs (AMD EPYC)."]}}